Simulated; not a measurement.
{"formula": "Y2Pd4AlGe3", "space_group": "P-4m2", "property": "relaxed structure and formation energy", "method": {"name": "r²SCAN", "program": "dft", "known_error": "On alloys and other crystals with few anions or none in our tests, it missed measured formation enthalpies by 0.05 eV per atom and volumes by 1.5% on average. Its competing phases and elements may have used any of our builds. Put on one zero, their energies agreed within 0.13 meV per atom in nine of ten, but about one magnetic run in fifty ended in another state."}, "notes": ["A learned potential took the relaxation's first steps, and DFT finished it. No distortion of lower symmetry was looked for, except any that an order of spins or orbitals brings, so the crystal may be unstable against one.", "The hull is built from a list of measured and predicted phases of these elements, in the same method. Most of those were relaxed by a learned potential and then loosely by DFT, which in a few left the potential's cell as it was.", "In our tests the cohesive energies of 22 transition metals missed by 0.4 eV per atom on average, and a compound carries its elements' errors in proportion.", "The states at the Fermi level are averaged over about 0.1 eV.", "A label such as Pd1 counts that element's sites, in the structure's order.", "The formation energy is relative to hcp Y (ferromagnetic in r²SCAN, unlike the real metal; the moments lower that metal by about 40 meV per Y atom), fcc Pd (ferromagnetic in r²SCAN, unlike the real metal; the moments lower that metal by about 10 meV per Pd atom), fcc Al and diamond Ge.", "Our list of phases has no other structure of this formula, so none was compared."], "structure": {"cell": {"a": 4.172, "c": 10.445}, "sites": [["Y", "2g", 0, 0.5, 0.2471], ["Pd", "1a", 0, 0, 0], ["Pd", "1b", 0.5, 0.5, 0], ["Pd", "2g", 0, 0.5, 0.6333], ["Al", "1c", 0.5, 0.5, 0.5], ["Ge", "1d", 0, 0, 0.5], ["Ge", "2g", 0, 0.5, 0.8657]], "relaxed_in": "r²SCAN", "before_relaxation": {"source": "a calculated one from the Alexandria database", "space_group": "P-4m2", "cell": {"a": 4.225, "c": 10.406}, "sites": [["Y", "2g", 0, 0.5, 0.2479], ["Pd", "1a", 0, 0, 0], ["Pd", "1b", 0.5, 0.5, 0], ["Pd", "2g", 0, 0.5, 0.6325], ["Al", "1c", 0.5, 0.5, 0.5], ["Ge", "1d", 0, 0, 0.5], ["Ge", "2g", 0, 0.5, 0.8667]]}}, "values": {"formation_energy_eV_per_atom": -0.868, "energy_above_hull_meV_per_atom": 52, "cohesive_energy_eV_per_atom": 4.86, "band_gap_eV": 0.0, "states_at_fermi_level_per_eV_per_atom": 0.5, "unenhanced_sommerfeld_coefficient_mJ_per_K2_per_mol_of_atoms": 1.18, "density_g_per_cm3": 7.75, "volume_Å3_per_atom": 18.18, "magnetic_order": "none", "dimensions_of_bonding": 3, "is_polar": false, "nearest_neighbours_Å": {"Pd–Ge": 2.43, "Pd–Al": 2.51, "Y–Ge": 3.18}, "neighbours": {"Y": "6 Ge (4 at 3.18 and 2 at 3.37 Å), 8 Pd (4 at 3.20 and 4 at 3.32 Å) and 2 Al at 3.37 Å [1 more Ge at 3.98 Å]", "Pd1 and Pd2": "4 Ge at 2.51 Å, 4 Pd at 2.95 Å and 4 Y at 3.32 Å", "Pd3": "3 Ge (1 at 2.43 and 2 at 2.51 Å), 2 Al at 2.51 Å and 4 Y at 3.20 Å", "Al": "4 Pd at 2.51 Å, 4 Ge at 2.95 Å and 4 Y at 3.37 Å [distorted cuboctahedron]", "Ge1": "4 Pd at 2.51 Å, 4 Al at 2.95 Å and 4 Y at 3.37 Å [distorted cuboctahedron]", "Ge2": "5 Pd (1 at 2.43 and 4 at 2.51 Å) and 4 Y at 3.18 Å"}, "lowest_mixture_of_other_formulas": [{"formula": "Y3Pd4Ge4", "space_group": "Immm", "share_of_atoms": 0.55, "formation_energy_eV_per_atom": -0.957, "structure_is_by_analogy": true}, {"formula": "YPd2Ge2", "space_group": "I4/mmm", "share_of_atoms": 0.25, "formation_energy_eV_per_atom": -0.837, "structure_is_by_analogy": true}, {"formula": "PdAl", "space_group": "P2_13", "share_of_atoms": 0.2, "formation_energy_eV_per_atom": -0.926, "structure_is_from": "the Materials Project"}], "energy_above_that_mixture_meV_per_atom": 52}, "notes_on_the_results": {"notes": ["No lower state came from starting with parallel or opposed spins."]}, "run_times": {"relaxation_and_ground_state": ["The learned potential PET-MAD, first guess at the structure, which DFT may not use (10 atoms): 17 s on 4 vCPUs (AMD EPYC).", "r²SCAN single point, 9 runs (10 atoms): from 9 s (196 k-points, light settings) to 21 s (196 k-points, spin-polarised, light settings) on 4 vCPUs (AMD EPYC), summing to 2.3 min.", "r²SCAN single point, 3 runs (20 atoms, spin-polarised, light settings): from 17 s (108 k-points) to 35 s (128 k-points) on 16 vCPUs, summing to 71 s.", "r²SCAN relaxation (10 atoms, 200 k-points, 6 steps): 25 s on 4 vCPUs (AMD EPYC).", "r²SCAN relaxation (10 atoms, 486 k-points, 4 steps): 17 s on 16 vCPUs (AMD EPYC).", "r²SCAN single point with band energies (10 atoms, 256 k-points, bands at 126 k-points): 12 s on 16 vCPUs (AMD EPYC).", "Together these used 39 vCPU-minutes."]}}